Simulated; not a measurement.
{"formula": "Zr2Pt9Cu", "space_group": "P4/mmm", "property": "Bader charges", "method": {"name": "r²SCAN, with Bader's analysis of the density", "program": "our DFT code", "known_error": "In our tests on over 100 crystals, our DFT code's and VASP's mean charges of an element differed by 0.01 e in the median, and by about 0.3 e at most, in perchlorates, where our DFT code's match a calculation with all the electrons."}, "notes": ["Sites are numbered by element in the order of the structure's list, and are given only where an element's atoms differ by 0.05 e or more.", "A Bader charge is not an oxidation state: in a salt it's usually smaller, and in an alloy it also counts how the atoms share the space.", "Our own script averages the atoms' charges, and gives any maximum of the density on a bond between two like atoms of a non-metal or metalloid to those atoms.", "Electrons between the atoms, as in an electride, count as an atom's unless the density has a maximum there.", "The values leave out spin–orbit coupling."], "values": {"mean_charges_e": {"Zr": 1.95, "Pt": -0.48, "Cu": 0.45}, "charges_of_unlike_sites_e": {"Pt1": -0.2, "Pt2": -0.6, "Pt3": -0.62, "Pt4": -0.43}, "mean_basin_volumes_Å3": {"Zr": 11.3, "Pt": 17.2, "Cu": 10.4}}, "structure": {"cell": {"a": 3.985, "c": 11.833}, "sites": [["Zr", "2g", 0, 0, 0.3245], ["Pt", "1c", 0.5, 0.5, 0], ["Pt", "2e", 0, 0.5, 0.5], ["Pt", "2h", 0.5, 0.5, 0.3305], ["Pt", "4i", 0, 0.5, 0.1601], ["Cu", "1a", 0, 0, 0]], "relaxed_in": "r²SCAN", "starting_structure": "a calculated one from the Alexandria database"}, "ground_state": {"method": "r²SCAN", "program": "our DFT code", "energy_above_hull_meV_per_atom": 5, "magnetic_order": "none"}, "run_times": {"this_property": ["Our DFT code, r²SCAN single point with Bader charges (12 atoms, 486 k-points): 39 s on 4 vCPUs (AMD EPYC)."]}}